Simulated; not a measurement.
{"formula": "K3TiO3(NH2)", "space_group": "P-1", "property": "spin–orbit splittings at the band edges", "method": {"name": "r²SCAN with spin–orbit coupling", "program": "dft", "known_error": "In our tests on 11 semiconductors with no atom heavier than tellurium, r²SCAN's split-off energies were typically 5% under the measured ones (in Carrier and Wei, arXiv:cond-mat/0403409), while its gaps are usually too narrow, and its spin splittings have had only one test against measurement (Sakano et al., arXiv:1205.3005)."}, "notes": ["The bands, and so the gap, were made self-consistent with spin–orbit coupling, with no atom moved.", "The crystal has an inversion, which with time reversal keeps every level twofold, so no band's spins are split.", "Coordinates of k are in the reciprocal axes of the conventional cell.", "The remaining notes are on the crystal's structure and ground state.", "The gap in r²SCAN is typically 20 to 30% too narrow, by our tests."], "structure": {"cell": {"a": 6.425, "b": 6.716, "c": 7.325, "alpha": 95.81, "beta": 101.74, "gamma": 91.95}, "sites": [["K", "2i", 0.165, 0.1936, 0.4871], ["K", "2i", 0.225, 0.5214, 0.8697], ["K", "2i", 0.2613, 0.0878, 0.0303], ["Ti", "2i", 0.2833, 0.6998, 0.306], ["O", "2i", 0.0641, 0.8536, 0.244], ["O", "2i", 0.2004, 0.4414, 0.2345], ["O", "2i", 0.5083, 0.2298, 0.8099], ["N", "2i", 0.3694, 0.75, 0.5928], ["H", "2i", 0.4033, 0.8955, 0.6504], ["H", "2i", 0.4962, 0.673, 0.6523]], "relaxed_in": "r²SCAN", "starting_structure": "a calculated one from the Open Quantum Materials Database"}, "values": {"r²SCAN_gap_without_the_coupling_eV": 4.37, "r²SCAN_gap_with_the_coupling_eV": 4.37, "valence_top_at": "near k = (0.33, −0.08, 0.17)", "conduction_bottom_at": "Γ", "valence_spin_splitting_meV": 0, "valence_spin_splitting_coefficient_α_eV_Å": 0, "conduction_spin_splitting_meV": 0, "conduction_spin_splitting_coefficient_α_eV_Å": 0}, "ground_state": {"method": "r²SCAN", "program": "dft", "energy_above_hull_meV_per_atom": 20, "magnetic_order": "none"}, "notes_on_the_results": {"notes": ["Without the coupling, neither edge is a threefold level that lies clear of the other bands, so no split-off energy is given."]}, "run_times": {"this_property": ["r²SCAN+SOC single point with band energies (20 atoms, 36 k-points, with a search for the band edges over many further k-points): 22 s on 16 vCPUs (Intel Xeon)."]}}